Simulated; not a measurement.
{"formula": "CaRuIrP2", "space_group": "P3_221", "property": "Mössbauer parameters", "of": {"nucleus": "99Ru"}, "method": {"name": "r²SCAN", "program": "dft", "known_error": "In our tests its isomer shifts missed 11 measured ones by 0.06 mm/s on average, of a range of 1.9."}, "notes": ["The parameters are for atoms at rest. Velocities are for the γ ray of 89.4 keV. The coupling is eQVzz, for the excited level's tabulated quadrupole moment Q of +231 mb (Stone, IAEA, INDC(NDS)-0833, 2021).", "The isomer shift is against Ru metal, from the density at the nucleus by a straight line that is fitted to the measured shifts of 11 sites. Four of those are complex ions, which we calculated in salts of our own choice. We haven't compared this nucleus's calculated couplings with measured ones.", "Spin–orbit coupling is left out, which can move the gradients at and beside Ir. In our tests it moved some heavy elements' by next to nothing, and Bi's in Bi₂Se₃ by over half."], "values": {"sites": {"Ru": {"isomer_shift_mm_per_s": -0.4, "quadrupole_coupling_mm_per_s": 0.63, "Vzz_1e21_V_per_m2": 8.13, "asymmetry": 0.18, "Vzz_axis": "at 58° to its shortest bond (to P)"}}}, "structure": {"cell": {"a": 6.608, "c": 6.989}, "sites": [["Ca", "3a", 0.396, 0, "2/3"], ["Ru", "3a", 0.8577, 0, "2/3"], ["Ir", "3b", 0.475, 0, "1/6"], ["P", "6c", 0.1079, 0.7756, 0.0401]], "relaxed_in": "r²SCAN", "starting_structure": "a calculated one, made by putting other elements into a structure from the Materials Project or the Crystallography Open Database and relaxing it with the learned potential PET-OMat"}, "ground_state": {"method": "r²SCAN", "program": "dft", "energy_above_hull_meV_per_atom": 43, "magnetic_order": "none"}, "notes_on_the_results": {"notes": ["By Löwdin's projections, Ru's d orbitals hold 7.51 electrons, and dxy + dx²−y² − (dxz + dyz)/2 − dz² is +0.24, with z along the axis of Vzz. These counts move charge from anions to cations, so they compare only between sites with like neighbours, and to about 0.03 electron. A positive imbalance makes Vzz more positive, but uneven p orbitals, which aren't counted, often outweigh it."]}, "run_times": {"this_property": ["r²SCAN single point with electric field gradients, 2 runs (15 atoms): 15 s (448 k-points) and 22 s (900 k-points) on 16 vCPUs (AMD EPYC).", "r²SCAN single point (15 atoms, 448 k-points): 21 s on 16 vCPUs (AMD EPYC).", "Together these used 15 vCPU-minutes."]}}